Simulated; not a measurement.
{"formula": "MnCl2·H2O", "space_group": "Pnma", "property": "pair of antisites", "of": {"defect": "Cl and O on each other's sites", "ends_as": "another defect, in which an exchanged atom lies far from the site that it was given", "charge": 0}, "method": {"name": "r²SCAN+U+rVV10 (U = 1.7 eV on Mn) supercell, relaxed in a fixed cell", "program": "dft", "known_error": "It wasn't checked against measurement; in seven tests a larger cell changed it by up to 0.34 eV, and may change it by more where the two atoms aren't neighbours or leave their sites."}, "notes": ["Two nearby atoms of unlike elements, from among Cl and O, were exchanged in an antiferromagnetic supercell of 96 atoms that repeats every 11.6 Å, and all atoms were relaxed in the fixed cell.", "Only the neutral defect was calculated, though in a crystal with a gap a charged one may cost less.", "An element's sites are numbered in the order in which the structure lists them.", "The remaining notes are on the crystal's structure and ground state.", "In our tests on five chlorides and bromides, the gap in r²SCAN with a U was up to 1.5 eV too narrow.", "r²SCAN+U+rVV10 can choose the wrong magnetic order, or give one to a crystal that really has none."], "caution": "Some of these results are doubtful; see the notes after them.", "structure": {"cell": {"a": 8.958, "b": 3.669, "c": 11.35}, "sites": [["Mn", "4c", 0.1835, 0.25, 0.0193], ["O", "4c", 0.3399, 0.25, 0.1572], ["H", "4c", 0.3136, 0.25, 0.2403], ["H", "4c", 0.4478, 0.25, 0.1496], ["Cl", "4c", 0.1855, 0.25, 0.4085], ["Cl", "4c", 0.4657, 0.25, 0.6287]], "relaxed_in": "r²SCAN+U+rVV10 (U = 1.7 eV on Mn)", "starting_structure": "a measured one, of the deuterated compound, from the Crystallography Open Database"}, "values": {"energy_to_exchange_two_nearby_atoms_eV": 1.26}, "ground_state": {"method": "r²SCAN+U+rVV10", "program": "dft", "energy_above_hull_meV_per_atom": 0, "magnetic_order": "antiferromagnetic", "kind_of_order_is_decided_in_this_method": false}, "notes_on_the_results": {"notes": ["The cheapest pair is Cl1–O (3.19 Å), whose exchange takes 1.26 eV.", "The exchanged O ends 0.5 Å from the site that it was given, so the energy is that of what the swap turns into, and not of a plain pair of antisites. The distances that shorten by 0.4 Å or more, to under 3.6 Å, are 1 H–O from 2.23 to 0.97 Å, 2 Mn–O from 2.51 to 2.10 Å, 2 H–Mn from 4.24 to 2.64 Å, 1 H–O from 2.23 to 1.76 Å, 2 H–Mn from 3.66 to 3.22 Å, 1 O–O from 3.17 to 2.75 Å and 7 more, which may include new bonds. One H atom moves by 1.8 Å.", "The crystal's gap in r²SCAN+U+rVV10 is 4.13 eV, and the swap leaves no level deep in it, and no free electrons or holes. Its filled levels lie up to about 0.2 eV above the valence band.", "With a U, electrons can settle in several states. Those beside the swap weren't fully searched, and no start moved an electron between atoms, so a lower state may have been missed.", "A learned potential (PET-OMat) finds the crystal itself ready to distort, which may be its own error, so DFT started from the undistorted crystal. Other minima weren't looked for, and one may be lower. Also relaxed: Cl1–O (3.17 Å), 0.24 eV higher; Cl1–O (3.37 Å), 2.38 eV higher; Cl2–O (3.51 Å), 2.40 eV higher; Cl2–O (3.31 Å), 2.51 eV higher. The relaxation kept any symmetry that the pair has, which may be all that stops its atoms from going back.", "The remaining notes are on the crystal's structure and ground state.", "The magnetic order is undecided, since the lowest states are too close to rank with confidence.", "The gap depends on the order: in r²SCAN+U+rVV10 and on the same k-points, another state, with a net moment of 5.0 μB per formula unit, has a gap that is 0.05 eV narrower."]}, "run_times": {"this_property": ["The learned potential PET-OMat, relaxations of a supercell with an antisite pair (96 atoms, 5 defect positions): 2.4 min on 16 vCPUs (AMD EPYC).", "r²SCAN+U+rVV10 relaxation in a fixed cell, 6 runs (96 atoms, 9 k-points, spin-polarised): from 19 min (5 steps) to 2.0 h (29 steps) on 16 vCPUs, summing to 6.8 h.", "r²SCAN+U+rVV10 single point, 3 runs (spin-polarised): from 29 s (24 atoms, 36 k-points) to 10 min (96 atoms, 16 k-points) on 16 vCPUs (AMD EPYC), summing to 11 min.", "Together these used 112 vCPU-hours.", "Its runs, timed or not, include those on the perfect crystal."]}}